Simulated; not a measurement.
{"material": "amorphous La₆₆Al₂₁Ti₁₃ oxide", "family": "amorphous high-κ oxides", "design": {"base": "La", "second": "Ti", "second_percent": 13, "third": "Al", "third_percent": 21, "fourth": null, "fourth_percent": 0, "nitrogen": 0}, "nominal_atomic_percent": {"Al": 8.19, "La": 25.73, "O": 61.01, "Ti": 5.07}, "method": "The learned potential PET-MAD-S 1.6 cooled 6 melts of about 100 atoms (starting temperature 3900 to 4200 K) at 85 to 92 K/ps, with its pressure corrected to DFT's, to 45% of their starting temperature, and then to 300 K in a few ps. r²SCAN+rVV10 then relaxed each glass's atoms and volume at 0 K. Springs kept the hot anions from pairing. So fast a quench leaves more disorder than a real glass has, and the composition may really crystallise or unmix. VASP then calculated the cells in r²SCAN+rVV10 at one k-point, without spin. A cell counts as relaxed if no force is over 0.15 eV/Å. A learned potential proposes how the ions follow a strain or a field, and directions in which it slides are pinned. That can leave one cell's modulus a fifth too high. The moduli are Voigt's averages, an upper bound. Neighbours are counted within 1.32 times the cation's usual distance to its three nearest anions, and their means are over the cations. The mean bond length averages each kind of bond's median. The formation energy is from the elements' crystals and molecules, whose runs had their own cutoff and k-meshes, with no correction. The electrons' responses are plain r²SCAN's. The spectrum is of independent electrons on a finer mesh, with the empty bands raised by HSE06's shift. Tauc's line is fitted where α is 30,000 to 200,000 per cm, and no gap is given where it ends well below the cells' lowest transitions. The index is at 633 nm, from ε∞ in a finite field, with that spectrum's dispersion.", "check_against_measurements": {"summary": "Against measurements on dense films and bulk glasses of oxides and oxynitrides, this method's mean error, and its root-mean-square error in a change, were: density 1% low and 5% (45 cases); Young's modulus 18% low and 21% (29 cases); index 1% high and 3% (34 cases); dielectric constant κ 3% low and 37% (76 cases); Tauc gap 13% low and 23% (31 cases, and 1 with no value). Over amorphous materials of all sorts, they were 1% high and 2% for 50 bond lengths, and 1% high and 13% for 53 coordination numbers. No formation energy or thermal conductivity was compared.", "properties": {"density": {"bar": "met", "least_change_taken_as_resolved": "12%"}, "Young's modulus": {"bar": "missed, with an error in a change of 21% (23% among films), against a bar of 11% and 64% for predicting no change", "least_change_taken_as_resolved": "26%"}, "refractive index": {"bar": "missed, with an error in a change of 4.1% among films, against a bar of 3.5% and 19% for predicting no change", "least_change_taken_as_resolved": "7%"}, "dielectric constant κ": {"bar": "missed, with an error in a change of 37% (45% among films), against a bar of 15% and 90% for predicting no change", "least_change_taken_as_resolved": "57%"}, "Tauc gap": {"bar": "missed, with an error in a change of 23%, against a bar of 9% and 39% for predicting no change", "least_change_taken_as_resolved": "26%"}, "mean bond length": {"bar": "missed, with an error in a change of 2.7% among films, against a bar of 2% and 22% for predicting no change", "least_change_taken_as_resolved": "4%"}, "mean coordination number": {"bar": "missed, with an error in a change of 13% (15% among films), against a bar of 10% and 69% for predicting no change", "least_change_taken_as_resolved": "17%"}}}, "known_limit": "In the comparison with measurements, five of nine films with much La or Zr had a calculated κ of 1.6 to 1.8 times the measured one, though two of LaLuO₃ had a third too little. So a rise in κ that comes from adding either may not be real.", "density_g_per_cm3": {"mean": 5.576, "standard_error": 0.025, "cells": 6}, "youngs_modulus_gpa": {"mean": 90.831, "standard_error": 3.225, "cells": 6}, "refractive_index": {"mean": 2.037, "standard_error": 0.007, "cells": 4}, "static_dielectric_constant": {"mean": 22.299, "standard_error": 0.463, "cells": 4}, "tauc_gap_ev": {"mean": 4.715, "standard_error": 0.067, "cells": 4}, "mean_coordination": {"mean": 6.167, "standard_error": 0.04, "cells": 6}, "mean_bond_length_angstrom": {"mean": 2.328, "standard_error": 0.003, "cells": 6}, "formation_energy_ev_per_atom": {"mean": -3.593, "standard_error": 0.003, "cells": 6}, "reuss_lower_bound_on_youngs_modulus_gpa": 82.861, "neighbours": {"Al": {"O": {"number": 4.163, "median_distance_angstrom": 1.772}}, "La": {"O": {"number": 7.026, "median_distance_angstrom": 2.492}}, "O": {"Al": {"number": 0.557, "median_distance_angstrom": 1.772}, "La": {"number": 2.975, "median_distance_angstrom": 2.492}, "Ti": {"number": 0.41, "median_distance_angstrom": 1.89}}, "Ti": {"O": {"number": 5.0, "median_distance_angstrom": 1.89}}}, "spectrum": {"note": "Near and below the gap it includes the defect states that so fast a quench leaves.", "photon_energy_ev": [3.7, 4.2, 4.7, 5.2, 5.7, 6.2, 6.7, 7.2, 7.7], "epsilon_2": [0.0, 0.001, 0.037, 0.237, 0.957, 1.71, 2.707, 4.117, 4.61]}, "notes_on_the_results": {"remarks": ["HSE06's highest filled and lowest empty levels at Γ, which may be a defect's, lie 4.98, 4.67, 4.14, 4.11 eV apart in the cells. It puts the six levels on each side of the gap 1.20 eV further apart, on average, than r²SCAN does.", "Tauc's line is fitted to the cells' mean r²SCAN spectrum of independent electrons, raised by that much, where α is 30,000 to 200,000 cm⁻¹. α first reaches 10,000 cm⁻¹ at 5.00 eV and 100,000 cm⁻¹ at 5.65 eV.", "The cells' own indices are 2.034, 2.045, 2.049, 2.019, and those cells' mean density is 5.590 g/cm³."]}, "run_times": ["melt and quench on the learned potential PET-MAD-S 1.6 (with VASP's single points, to correct its pressure), 6 runs (100 atoms): 4,519 to 8,918 s each on 4 vCPUs (AMD EPYC, Intel Xeon).", "r²SCAN+rVV10 relaxation in VASP, 6 runs (100 atoms): 498 to 3,023 s each on 16 vCPUs (AMD EPYC, Intel Xeon).", "r²SCAN response to a field in VASP, 4 runs (100 atoms): 2,038 to 3,104 s each on 16 vCPUs (AMD EPYC, Intel Xeon).", "r²SCAN+rVV10 force constants in VASP, 4 runs (100 atoms): 1,091 to 1,825 s each on 16 vCPUs (AMD EPYC, Intel Xeon).", "r²SCAN+rVV10 elastic constants in VASP, 6 runs (100 atoms): 1,856 to 4,074 s each on 16 vCPUs (AMD EPYC, Intel Xeon).", "HSE06 levels in VASP, 4 runs (100 atoms): 391 to 530 s each on 16 vCPUs (AMD EPYC, Intel Xeon).", "r²SCAN optical spectrum in VASP, 4 runs (100 atoms): 989 to 2,034 s each on 16 vCPUs (AMD EPYC, Intel Xeon).", "r²SCAN response to a field in VASP (again, by damped steps, as the Born charges had missed their sum rule) (100 atoms): 2,863 s on 16 vCPUs (Intel Xeon)."]}